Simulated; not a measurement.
{"formula": "Na2Ge3P3", "space_group": "C2/m", "property": "point defect", "of": {"defect": "Ge vacancy", "site": ["Ge", "4i", 0.3273, 0, 0.2376]}, "method": {"name": "HSE06 supercell at one k-point, with the atoms held where r²SCAN left them after a search in PBEsol, and corrected for its size", "program": "VASP 6.6.1, with our DFT code for the band gap and the permittivities, and pydefect 0.10.1 for the correction"}, "notes": ["The remaining notes are on the crystal's structure and ground state.", "The gap in r²SCAN is typically 20 to 30% too narrow, by our tests."], "caution": "Some of these results are doubtful; see the notes after them.", "values": {"host_band_gap_eV": 1.73, "further_charges_may_be_stable": true}, "structure": {"cell": {"a": 17.614, "b": 3.615, "c": 11.374, "beta": 93.06}, "sites": [["Na", "4i", 0.1531, 0, 0.0345], ["Na", "4i", 0.1674, 0, 0.3608], ["Ge", "4i", 0.01, 0, 0.207], ["Ge", "4i", 0.0433, 0, 0.5885], ["Ge", "4i", 0.3273, 0, 0.2376], ["P", "4i", 0.2522, 0, 0.804], ["P", "4i", 0.373, 0, 0.4373], ["P", "4i", 0.4356, 0, 0.1288]], "relaxed_in": "r²SCAN", "starting_structure": "a calculated one from the Open Quantum Materials Database"}, "ground_state": {"method": "r²SCAN", "program": "our DFT code", "energy_above_hull_meV_per_atom": 0, "magnetic_order": "none"}, "notes_on_the_results": {"notes": ["Charges from +2 to −2 were calculated, in a supercell of 48 atoms whose images lie 10.3 Å apart. There, at one mean-value k-point, away from Γ, VASP relaxed 20 defect structures with PBEsol, and then, with r²SCAN, the best at each charge that the defect held. A relaxation stops, often at its first step in the second functional, once it is predicted to gain under 4 meV more in the first or 8 meV in the second, and that gain is counted. One that runs out of steps may have up to 50 meV left. The size correction (after Kumagai and Oba) uses a static permittivity of 11.3 to 13.0 by axis. Of three sites it is on the one that is lowest at a charge of 0, by 0.90 and 1.17 eV in PBEsol. Its other charges were started only there, and on another site its levels may differ.", "VASP then ran HSE06 on four of the defect's structures and on the perfect cell, with the atoms held. Those are the states that were stable in r²SCAN or might become so, and the hybrid hasn't tested any other charge. The valence-band top is the perfect cell's highest level, moved by r²SCAN's step from its k-point to the true top, and the gap of 1.7 eV is HSE06's by our DFT code.", "As the Fermi level rises through the gap, the defect's charge seems to go from +2 to +1, then 0. (+2/+1) lies 0.08 eV above the valence-band top and 1.65 eV below the conduction-band bottom. (+1/0) lies 0.14 eV above the valence-band top and 1.59 eV below the conduction-band bottom. No negative state was found to be stable in the gap (though the crossing (0/−2) lies only 0.16 eV inside the conduction band).", "Counting from the valence-band top, the study from r²SCAN's energies, in the same gap, has (+1/0) at 0.06 eV; (0/−2) unsettled at 1.72 eV.", "At a charge of 0, one P atom nearby moves 2.3 Å, into the empty site, and then has 3 P at 2.19 to 2.23 Å. At a charge of +1, with one unpaired electron and 49% of the atoms' spin on one Ge, one P atom nearby moves 2.3 Å, into the empty site, and then has 3 P at 2.21 Å. At a charge of +2, one P atom nearby moves 2.3 Å, into the empty site, and then has 3 P at 2.21 Å.", "That near the valence-band top, and at so high a charge, (+2/+1) may not lie in the gap at all, given the error of the correction for the cell's size.", "At a charge of 0, +1 and +2 it has in effect become P on Ge's site beside a vacancy of P. No barrier to that change was calculated, so a plain vacancy may persist, with other levels. Only the nearest neighbours are listed, so longer bonds may be left out.", "The study in r²SCAN has these doubts, which the hybrid hasn't tested. Two or more of the vacancy's holes can bond the anions around it in many ways, and the search began from few of those. In our tests on cations' vacancies a wider one lowered some states by over 1 eV, and changed the stable charges of 25 of 38, mostly by adding a positive one low in the gap. So at the charges that hold that many holes the energy may be too high, and a stable charge or a level may be missing or wrong. A separate search, for the crystal's doping limits, found this defect lower, with a formation energy at the valence-band top of 4.06 eV at a charge of −2 and 5.93 eV at −3, though perhaps on another site. So a stable charge or a level may be missing or wrong here.", "The charge +1 is stable by only 0.03 eV, which is within this method's error, so it may not be stable at all."], "on_the_method": {"known_error": "This sort of defect wasn't checked systematically, but donors' levels deeper than 0.1 eV were 0.3 eV from measured ones on average, and anion vacancies' 0.5 eV."}}, "run_times": {"this_property": ["Our DFT code, r²SCAN single point (16 atoms, 48 k-points): 19 s on 4 vCPUs (Intel Xeon).", "Our DFT code, HSE06 single point with band energies (16 atoms, 60 k-points, bands at 6 k-points): 2.5 min on 32 vCPUs (Intel Xeon).", "Our DFT code, r²SCAN single point with band energies (16 atoms, 60 k-points, bands at 4 k-points): 24 s on 4 vCPUs (Intel Xeon).", "Our DFT code, r²SCAN DFPT Γ-point phonons, permittivity and Born charges with their ground state (16 atoms, 60 k-points, further k-points of its own for the field's response): 80 s on 16 vCPUs (AMD EPYC).", "pydefect, finite-size charge corrections, 19 runs: 1 to 3 s each on 4 vCPUs, summing to 42 s.", "Its runs, timed or not, include those on the perfect crystal, and the semilocal search for the defect's structures."]}}